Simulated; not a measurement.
{"formula": "SrPdPtAl2", "space_group": "P4/nmm", "property": "optical response and colour of a metal", "method": {"name": "r²SCAN", "program": "dft", "known_error": "In our tests on 21 metals, its reflectance near 633 nm missed the measured one by 4 percentage points in the median, but by 19 to 28 in copper, TiN and AuAl₂, and in an earlier test by 38 in VN."}, "notes": ["The spectrum is that of independent particles, without local fields or spin–orbit coupling. The free electrons' damping isn't calculated, but taken as 0.1 eV. The transitions between bands are smeared by 0.1 eV, and their lifetimes, which would smooth peaks and dips, are left out.", "A reflectance is a flat surface's at normal incidence, and the colour is that of its mirror reflection in daylight. They and ε are means over polarisations. The film is free-standing and has that mean ε, and the sunlight is AM1.5G. The sphere is far smaller than the wavelength, and a value for a range is a mean over photon energy.", "The lowest plasmon is taken as the first energy at which ε₁ rises through zero with an ε₂ under 2, or under 5 if that zero is sharp. The strongest peak of energy loss can lie far higher. Over 8 eV ε₁ often grazes zero, so the plasmon can be many eV wide, and another zero could have counted. Its energy hasn't been tested against measurement."], "structure": {"origin_choice": 2, "cell": {"a": 4.438, "c": 10.057}, "sites": [["Sr", "2c", 0.25, 0.25, 0.2449], ["Pd", "2a", 0.75, 0.25, 0], ["Pt", "2c", 0.25, 0.25, 0.6285], ["Al", "2b", 0.75, 0.25, 0.5], ["Al", "2c", 0.25, 0.25, 0.8806]], "relaxed_in": "r²SCAN", "starting_structure": "a calculated one from the Open Quantum Materials Database"}, "values": {"unscreened_plasma_energy_of_free_electrons_eV": 4.85, "least_unscreened_plasma_energy_over_polarisations_eV": 3.57, "polarisation_of_plasmon_and_onset": "across c", "lowest_plasmon_eV": 12.06, "interband_onset_eV": null, "reflectance_percent": {"450 nm": 63, "550 nm": 63, "633 nm": 68, "650 nm": 68}, "permittivity_at_633_nm": {"ε1": -11, "ε2": 12}, "interband_ε2": {"0.5 eV": 93, "0.75 eV": 53, "1 eV": 33, "1.25 eV": 28, "1.5 eV": 17, "2 eV": 11, "3 eV": 4.3, "5 eV": 4.3}, "plasmonic_quality_−ε1/ε2_at_633_nm": 0.95, "colour_CIELAB": {"L*": 84, "a*": 0, "b*": 3, "C*": 3}, "sunlight_absorbed_by_an_opaque_piece_percent": 30, "daylight_through_a_10_nm_film_percent": 36, "width_of_hyperbolic_range_eV": 0.0, "absorption_of_a_small_sphere_in_water_um2_per_um3": {"400 to 700 nm": 33, "700 to 1350 nm": 4.7}, "mean_interband_ε2_from_800_to_2500_nm": 41}, "ground_state": {"method": "r²SCAN", "program": "dft", "energy_above_hull_meV_per_atom": 0, "magnetic_order": "none"}, "notes_on_the_results": {"notes": ["The free electrons' plasma energy is 4.85 eV (5.4 across c and 3.6 along c). The plasmon is given for light polarised across c, where the crystal conducts best. That polarisation's ε₁ first rises through zero at 4.84 eV, but with an ε₂ of 3.8 that is too damped to count as a plasmon. With such a loss a zero counts only if its width is under a fifth of its energy, and this one's width is more than that energy. The lowest zero that is sharp, or has little loss, is the plasmon at 12.06 eV.", "Up to 8 eV, the mean ε₂ of the transitions between bands has local peaks of 6.5 at 3.4 eV and 5.5 at 5.4 eV. For light polarised across c, the ε₂ of the transitions between bands is already over 1 at 0.3 eV, the lowest energy that is looked at, so no onset is given. A clear window, in which it stays under 1 just above the plasmon, is looked for only where the plasmon lies under 5 eV.", "At 633 nm, by axis, ε is −8.0 + 11i across c and −18 + 14i along c. Depending on the polarisation, it reflects 63% across c and 77% along c, a contrast of 14 points.", "Between 0.5 and 5 eV, a small sphere of it in water absorbs with its most prominent peak at 2.93 eV, where its cross-section for each volume is 76 μm² per μm³ and ε is −3.6 + 3.2i for the polarisation that absorbs most. The sphere's plasmon needs ε₁ near −3.5 and a small ε₂.", "From 4.20 eV to 4.84 eV, ε₁ is negative for one polarisation and positive for another, and that is the widest of several such stretches. But to count as hyperbolic it has to be larger in size than ε₂ in both, and no such range is 0.05 eV wide. Within that stretch it comes nearest at 4.53 eV, where ε is −0.55 + 3.7i across c and 0.71 + 5.0i along c."]}, "run_times": {"this_property": ["r²SCAN single point with independent-particle optics (10 atoms, 294 k-points, 88 empty bands): 19 min on 4 vCPUs (AMD EPYC)."]}}